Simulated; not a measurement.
{"series": "A free film of tetragonal (P4₂/nmc) HfO2 with (001) faces, 4 layers of cations thick, bare", "what_changes": "the strain", "about": "These values are gathered from the members' own records, and the series may have further members that aren't given here. A pair of members is compared in the methods that have both. The methods disagree on it if two put it in opposite orders, each by more than any stated margin, and it's otherwise too close to tell if one is within that margin. Signs are counted likewise. A percentage is null where the mean size is within the margin. Agreement between methods doesn't show that they're right.", "quantities": [{"quantity": "the film's energy over the compound's usual crystal, in meV per cation", "methods_and_checks": ["Single points, in VASP unless another code is named, on r²SCAN+rVV10 structures that the learned potential PET-MAD searched, at 0 K with static nuclei. One-shot HSE06 is HSE06's energy and levels on r²SCAN+rVV10's orbitals, without self-consistency. r²SCAN+rVV10's bare surface energies, as means over Wulff shapes, against 17 measured on oxides, nearly all by calorimetry on powders: 28% off on average (our mark is 25%), and 7 are too large in size; the changes between them are 79% off (mark 50%), and 37 of 49 go the right way. This missed our marks. The measurements disagree too: monoclinic ZrO2 has 3.45 J/m² by its heat of solution (Radha et al., 2009), and 1.93 by that of adsorbing water (Drazin and Castro, 2015). r²SCAN+rVV10's shifts of the outer atoms, against 18 from diffraction on TiO2, Al2O3, MgO and ZnO: 64% off on average (our mark is 40%), and 12 are too large in size; 16 of 18 have the right sign. This missed our marks. A search with twice the effort, from another seed, found a lower form, by over 0.02 J/m², in 0 of 40 bare films that keep their phase. The largest gain was 0.00 J/m², or 0% of their mean surface energy. The records give the forms so found, but a film with no such start may have missed as much."], "members": [{"member": "at its crystal's own lattice", "note": "A film that we count as having left this phase is 0.08 J/m² lower in r²SCAN+rVV10.", "r²SCAN+rVV10": 823.0, "r²SCAN": 730.9, "PBEsol": 701.4, "LDA": 800.4, "one-shot HSE06": 679.8, "HSE06": 677.6}, {"member": "with its lattice free", "note": "It has left its phase, as it was cut.", "r²SCAN+rVV10": 576.7, "r²SCAN": 479.4, "PBEsol": 448.6, "LDA": 545.0, "one-shot HSE06": 415.2, "HSE06": 414.1}], "agreement": {"margin": 4.0, "all methods": {"on_each_member's_sign": {"agree": 2, "disagree": 0}, "on_each_pair's_order": {"agree": 1, "disagree": 0}}, "r²SCAN against r²SCAN+rVV10": {"on_each_member's_sign": {"agree": 2, "disagree": 0}, "on_each_pair's_order": {"agree": 1, "disagree": 0}, "mean_difference": -94.7, "mean_absolute_difference_as_percent_of_the_mean_size": 13.5, "mean_absolute_difference_in_changes_between_members_as_percent_of_their_mean_size": 2.1}, "PBEsol against r²SCAN+rVV10": {"on_each_member's_sign": {"agree": 2, "disagree": 0}, "on_each_pair's_order": {"agree": 1, "disagree": 0}, "mean_difference": -125.0, "mean_absolute_difference_as_percent_of_the_mean_size": 17.8, "mean_absolute_difference_in_changes_between_members_as_percent_of_their_mean_size": 2.6}, "LDA against r²SCAN+rVV10": {"on_each_member's_sign": {"agree": 2, "disagree": 0}, "on_each_pair's_order": {"agree": 1, "disagree": 0}, "mean_difference": -27.2, "mean_absolute_difference_as_percent_of_the_mean_size": 3.9, "mean_absolute_difference_in_changes_between_members_as_percent_of_their_mean_size": 3.7}, "one-shot HSE06 against r²SCAN+rVV10": {"on_each_member's_sign": {"agree": 2, "disagree": 0}, "on_each_pair's_order": {"agree": 1, "disagree": 0}, "mean_difference": -152.0, "mean_absolute_difference_as_percent_of_the_mean_size": 21.8, "mean_absolute_difference_in_changes_between_members_as_percent_of_their_mean_size": 7.4}, "HSE06 against r²SCAN+rVV10": {"on_each_member's_sign": {"agree": 2, "disagree": 0}, "on_each_pair's_order": {"agree": 1, "disagree": 0}, "mean_difference": -154.0, "mean_absolute_difference_as_percent_of_the_mean_size": 22.0, "mean_absolute_difference_in_changes_between_members_as_percent_of_their_mean_size": 7.0}}}, {"quantity": "the film's gap, in eV", "methods_and_checks": ["Single points, in VASP unless another code is named, on r²SCAN+rVV10 structures that the learned potential PET-MAD searched, at 0 K with static nuclei. One-shot HSE06 is HSE06's energy and levels on r²SCAN+rVV10's orbitals, without self-consistency. The crystals' ionisation energies in HSE06, one-shot or self-consistent, against 9 from photoemission on oxides and GaN: 7% off on average (our mark is 10%), and 3 are too large in size; the changes between them are 71% off (mark 50%), and 24 of 27 go the right way. This missed our marks. A search with twice the effort, from another seed, found a lower form, by over 0.02 J/m², in 0 of 40 bare films that keep their phase. The largest gain was 0.00 J/m², or 0% of their mean surface energy. The records give the forms so found, but a film with no such start may have missed as much. One-shot gaps are wider than self-consistent ones by 10% in TiO2, 32% in CeO2, and within 5% of them in our other compounds that had both."], "members": [{"member": "at its crystal's own lattice", "note": "A film that we count as having left this phase is 0.08 J/m² lower in r²SCAN+rVV10.", "r²SCAN+rVV10": 4.24, "one-shot HSE06": 5.51, "HSE06": 5.39}, {"member": "with its lattice free", "note": "It has left its phase, as it was cut.", "r²SCAN+rVV10": 5.18, "one-shot HSE06": 6.48, "HSE06": 6.36}], "agreement": {"margin": 0.05, "all methods": {"on_each_member's_sign": {"agree": 2, "disagree": 0}, "on_each_pair's_order": {"agree": 1, "disagree": 0}}, "one-shot HSE06 against r²SCAN+rVV10": {"on_each_member's_sign": {"agree": 2, "disagree": 0}, "on_each_pair's_order": {"agree": 1, "disagree": 0}, "mean_difference": 1.29, "mean_absolute_difference_as_percent_of_the_mean_size": 27.3, "mean_absolute_difference_in_changes_between_members_as_percent_of_their_mean_size": 3.2}, "HSE06 against r²SCAN+rVV10": {"on_each_member's_sign": {"agree": 2, "disagree": 0}, "on_each_pair's_order": {"agree": 1, "disagree": 0}, "mean_difference": 1.17, "mean_absolute_difference_as_percent_of_the_mean_size": 24.7, "mean_absolute_difference_in_changes_between_members_as_percent_of_their_mean_size": 3.2}}}]}